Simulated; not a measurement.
{"formula": "K2CuCrSe4", "space_group": "Fddd", "property": "orbital make-up of the electronic states", "method": {"name": "r²SCAN+rVV10, with Löwdin's projections of the states", "program": "our DFT code", "known_error": "In our tests on 61 crystals, our DFT code and VASP agreed within 0.05 eV on a centre and 1 point on a share nine times in ten, but another choice of orbitals often changes a share by 10 to 60% of itself, and typically moves a centre by 0.1 eV, or by 0.3 for an early metal's d and 0.7 for a metal's p."}, "notes": ["Our DFT code projects the states on free atoms' orbitals, made orthogonal by Löwdin's method, and our own script averages over energy, so counts and shares are approximate.", "A shell's centre is the mean energy of the middle 80% of its filled states, over all its element's atoms, and its marks are the means around their 10% and 90% points. Its count includes its share of the bonds, so a formally empty shell has one too.", "Energies are from the Fermi level, and states are counted down to −12 eV, or −17 for K 3p, Cr 3d and Se 4p. A shell may have gaps between its marks, so its centre is a mean and needn't be a level. Weight in a distant band can pull a mark far out, and the centre too.", "Densities of states are of both spins, and are converged to about 5%, except beside narrow peaks and in dips. Those at the Fermi level are averaged over about 0.1 eV, so beside a steep edge they take in its tail.", "The empty d shell of K isn't projected on, though those of Ca, Sr and Ba are. So the other atoms' figures take in part of that weight, and can read up to about a fifth higher than they would beside one of those three.", "The rest of the states lies in shells that aren't named, such as most elements' outer s, or in no orbital, as between the atoms. Most metals' empty p shells aren't projected on, so their neighbours' counts and shares take in part of that weight.", "These states are calculated without spin–orbit coupling, which would split Se 4p.", "The remaining notes are on the crystal's structure and ground state.", "Without a U, r²SCAN+rVV10 can turn an insulating sulfide or selenide with moments into a metal, as r²SCAN did GaV₄S₈ in our tests, though most such metals had no gap in HSE06 either.", "r²SCAN+rVV10 can give a metal moments that are too large, or that the real one lacks, and can choose the wrong order."], "caution": "The crystal's structure or ground state is in some doubt; see the notes after the results.", "structure": {"origin_choice": 2, "cell": {"a": 5.656, "b": 12.904, "c": 23.024}, "sites": [["K", "16g", 0.125, 0.125, 0.4443], ["Cu", "8a", 0.125, 0.125, 0.125], ["Cr", "8b", 0.125, 0.125, 0.625], ["Se", "32h", 0.1091, 0.2731, 0.9321]], "relaxed_in": "r²SCAN+rVV10", "starting_structure": "a calculated one, made by putting other elements into a structure from the Materials Project or the Crystallography Open Database and relaxing it with the learned potential PET-OMat"}, "values": {"filled_shells": {"K 3p": {"electrons_per_atom": 6.0, "centre_eV": -13.87, "lower_mark_eV": -14.0, "upper_mark_eV": -13.6}, "Cu 3d": {"electrons_per_atom": 9.6, "centre_eV": -2.53, "lower_mark_eV": -3.7, "upper_mark_eV": -0.9}, "Cr 3d": {"electrons_per_atom": 5.0, "centre_eV": -2.55, "lower_mark_eV": -5.1, "upper_mark_eV": -0.6}, "Se 4p": {"electrons_per_atom": 4.7, "centre_eV": -2.63, "lower_mark_eV": -4.2, "upper_mark_eV": -0.7}}, "states_at_the_fermi_level_per_eV_per_atom": 0.41, "mean_states_per_eV_per_atom_in_ranges_from_the_fermi_level": {"−1.5 to 0 eV": 0.58, "−0.3 to 0 eV": 0.37, "0 to 0.3 eV": 0.3, "0 to 1.5 eV": 0.24}, "shares_at_the_fermi_level_percent": {"Se 4p": 51, "Cr 3d": 37, "Cu 3d": 7, "the rest": 5}, "states_at_the_fermi_level_per_eV_per_atom_of_its_element": {"Cu 3d": 0.23, "Cr 3d": 1.22, "Se 4p": 0.41}}, "ground_state": {"method": "r²SCAN+rVV10", "program": "our DFT code", "energy_above_hull_meV_per_atom": 77, "magnetic_order": "ferromagnetic", "kind_of_order_is_decided_in_this_method": false}, "notes_on_the_results": {"notes": ["Within 1.5 eV of the Fermi level the density of states, per eV and atom and averaged over about 0.1 eV, is highest (1.12) at −0.95 eV. It stays above half of that from −1.13 to −0.33 eV. Within 1.5 eV of the Fermi level it is lowest (0.007) at +0.60 eV.", "The remaining notes are on the crystal's structure and ground state.", "The magnetic order is undecided, since the lowest states are too close to rank with confidence."]}, "run_times": {"this_property": ["Our DFT code, r²SCAN+rVV10 single point with density of states (16 atoms, 7×7×7 k-mesh, 13×13×13 k-mesh for the density of states, spin-polarised): 7.4 min on 16 vCPUs (Intel Xeon)."]}}